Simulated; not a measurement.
{"material": "amorphous HfO₂", "defect": "Co in place of Hf", "method": "These results are calculated by density functional theory, in the hybrid HSE06 unless a key names another functional. The film is modelled by 6 periodic cells, with no surface, which were chosen from 12 for a low energy and a wide gap. First the learned potential PET-MAD-S 1.6 quenched them from the melt at about 70 K/ps, with springs to keep hot anions from pairing. r²SCAN then aged each by keeping whichever of over 100 local disturbances lowered it, and r²SCAN+rVV10 relaxed it to zero stress. Plain r²SCAN then relaxed its atoms once more. Each site is a random Hf atom of a cell. The film only relaxes about the defect, and isn't melted or annealed with it, so an impurity that was there during growth may be bonded otherwise. Our plane-wave PAW DFT code relaxed each charge at fixed volume and spin, first in r²SCAN (500 eV) from distorted starts and from the neighbouring charges' structures, and then in HSE06 (450 eV) from the best of those, and at some sites also from the bond that two holes make in the cell with nothing added, at Γ. Spin–orbit coupling and zero-point motion are left out. Charged cells have Kumagai and Oba's correction, and vertical levels that of Gake et al., both in our own code, with the film's dielectric constants from perturbation theory in r²SCAN, at Γ in one to three of its cells. A carrier that is trapped away from the defect gets a point charge of its own, even in a neutral cell. Where such a neutral has one pair and no spin, the defect's point charge is shifted by the dipole of the ions' moves. With a distant carrier the correction is rough, and can be off by more than the error stated below.", "known_error": "In our tests, mostly on vacancies, H and main-group guests in oxides and nitrides, a site's thermodynamic level in HSE06 moved by 0.05 eV in VASP at the same structures (root mean square), by 0.2 in a cell four times as large, and by 0.2 with 60% more starts, which moved a mean of six sites by 0.1. Most hardly moved, and a few by 1 eV or more. Those starts moved HSE06's vertical levels by 0.4 eV, and formation energies in both HSE06 and r²SCAN by 0.2, apart from two sites in Si₃N₄. Where we compared them, HSE06's gaps of such cells lay from about 1.5 eV under measured ones (SiO₂ and AlN) to about 1 over (Nb₂O₅), so whether a level near an edge is in a real film's gap isn't settled.", "check_against_measurements": "In HSE06, eleven vertical levels in amorphous oxides were 0.9 eV from measured absorption, photoemission and detrapping energies (root mean square), which misses our bar of 0.6, though an absorption also has the attraction that these leave out. The error in a change was 1.2 eV, against 2.1 for predicting none. HSE06's thermodynamic levels in two silicate glasses failed against redox potentials in melts: under 80% of pairs were in order, and changes were worse than predicting none. A melt compensates each charge and these cells don't, and the errors follow the defect's charge, by about 1 eV for each unit.", "definitions": "A level is the Fermi level at which two relaxed charges are equal in energy, whatever barrier lies between them. A vertical level keeps the atoms of its first charge, and has no attraction between electron and hole. Each method's edges are its own highest filled and lowest empty levels of the same cell with nothing added. They can be tail states, and they and the film's own traps can lie on the miscoordinated atoms that a fast quench leaves. U is the level at which a charge gains an electron less that at which it loses one. It is given only at sites where every carrier is on or beside the defect, and the spin on the Co changes in both steps with no bond between anions made or broken, so its mean needn't be the difference of the mean levels. A carrier counts as spread if under about half of it lies in a sphere of 15 atoms' volume. So small a cell can't hold a shallow, hydrogen-like state. A state with no unpaired electron is spin-restricted. Each method has its own state of each charge, which is the lowest that it found before any correction, except that one with a spread carrier has to be 0.7 eV lower to count, and one with a carrier trapped elsewhere 0.5 eV. Charges that weren't tried can be lower, as the film itself can trap further carriers. A bond is any contact within 0.45 Å of the covalent radii's sum that no third atom bridges at over 80°. But two cations, or two anions, that have two N or O neighbours in common count as bonded only if they share a filled orbital near the gap. Formation energies have the Fermi level at the method's own valence edge, and exchange atoms with fcc Co and hcp Hf. They leave out what the glass itself gained, where undoing the defect shows a gain. If the Co held all the change, its formal valence would be the charge plus 4. An atom's spin or share is that in its Voronoi cell. Where a state lists contacts between the film's cations, two that have an N or O neighbour in common appear only if they share a filled orbital near the gap. A real bond can be missing from that list.", "charges_tried": ["+1", "0", "−1", "−2", "−3"], "site": "6 of 6", "place_angstrom": [0.54, 1.5, 5.99], "bonds_of_the_Hf_that_was_there_in_r2scan": "O at 1.91, O at 2.03, O at 2.04, O at 2.06, O at 2.21, O at 2.51 Å", "the_host_cells_atoms_by_number_of_bonds_in_r2scan": {"Hf": {"5": 1, "6": 12, "7": 19, "8": 4}, "O": {"2": 3, "3": 42, "4": 25, "5": 2}}, "structure_before_relaxing_made_from_the_r2scan_host": {"lattice_angstrom": [[11.318, 0.218, -0.187], [0.216, 10.967, -0.018], [-0.187, -0.018, 10.689]], "positions_angstrom": {"Hf1": [10.1, 7.27, 6.88], "Hf2": [10.08, 7.34, -0.16], "Hf3": [4.22, 4.71, 1.27], "Hf4": [3.18, 8.56, 7.41], "Hf5": [4.3, 5.72, 5.97], "Hf6": [0.74, 1.91, 9.26], "Hf7": [3.31, 7.65, 10.53], "Hf8": [9.92, 6.94, 3.65], "Hf9": [4.31, 1.42, 3.61], "Hf10": [8.03, 4.73, 6.18], "Hf11": [7.99, 10.23, 10.1], "Hf12": [1.18, 5.61, 9.34], "Hf13": [7.8, 1.91, 4.42], "Hf14": [5.63, 3.45, 8.88], "Hf15": [8.94, 9.8, 5.06], "Hf16": [10.22, 3.78, 3.94], "Hf17": [-0.33, 9.79, 8.67], "Hf18": [8.78, 4.35, 9.51], "Hf19": [6.71, 10.39, 2.45], "Hf20": [6.57, 7.14, 8.35], "Hf21": [2.04, 3.28, 3.38], "Hf22": [1.45, 6.5, 2.17], "Hf23": [1.15, 5.49, 5.66], "Hf24": [7.9, 4.55, 2.11], "Hf25": [3.75, 8.6, 3.21], "Hf26": [6.62, 7.55, 4.53], "Hf27": [10.22, 2.08, 1.03], "Hf28": [1.9, 0.21, 1.03], "Hf29": [3.78, 1.9, 6.77], "Hf30": [4.54, -0.04, 9.56], "Hf31": [6.94, 7.34, 1.05], "Hf32": [6.18, 10.42, 6.59], "Hf33": [1.08, 9.06, 5.13], "Hf34": [10.05, 9.96, 1.89], "Hf35": [8.76, 1.84, 7.6], "O36": [9.69, 5.17, 2.56], "O37": [3.11, 9.21, 5.15], "O38": [9.78, 5.43, 5.28], "O39": [1.72, 8.12, 3.36], "O40": [7.88, 0.41, 6.14], "O41": [3.01, 9.28, 1.21], "O42": [3.91, 9.16, 9.28], "O43": [-0.02, 0.03, 1.91], "O44": [1.46, 3.71, 9.03], "O45": [4.67, 6.93, 7.61], "O46": [5.22, 1.12, 5.49], "O47": [6.82, 5.11, 8.75], "O48": [8.09, 9.11, 1.48], "O49": [5.84, 8.35, 2.53], "O50": [0.67, 3.43, 5.29], "O51": [7.43, 2.56, 8.99], "O52": [6.85, 9.63, 4.55], "O53": [2.89, 4.73, 4.82], "O54": [10.83, 1.2, 7.48], "O55": [6.56, 8.44, 6.69], "O56": [8.64, 3.49, 0.59], "O57": [6.64, 10.46, 8.54], "O58": [4.18, 3.32, 2.84], "O59": [8.41, 6.46, 7.53], "O60": [6.31, 1.42, 3.07], "O61": [10.65, 7.96, 8.67], "O62": [4.65, 7.15, 4.48], "O63": [10.56, 7.67, 1.81], "O64": [8.84, 0.55, 0.82], "O65": [4.28, 10.51, 7.26], "O66": [7.81, 4.04, 4.18], "O67": [8.43, 6.07, 0.42], "O68": [6.09, 5.48, 1.71], "O69": [6.28, 10.68, 0.41], "O70": [13.85, 1.58, 2.38], "O71": [8.97, 2.56, 2.78], "O72": [8.68, 7.77, 5.19], "O73": [9.27, 3.87, 7.57], "O74": [4.69, 10.48, 3.01], "O75": [0.48, 5.53, 3.71], "O76": [0.31, 5.68, 7.47], "O77": [3.1, 5.57, 10.33], "O78": [8.67, 10.98, 3.39], "O79": [-0.68, 5.29, -0.74], "O80": [1.95, 1.55, 7.47], "O81": [4.43, 3.86, 7.11], "O82": [10.03, 2.55, 9.59], "O83": [2.17, 4.61, 1.87], "O84": [4.95, 3.51, 10.67], "O85": [4.87, 1.65, 8.45], "O86": [10.4, 9.15, 3.78], "O87": [9.76, 2.22, 5.3], "O88": [2.78, 1.97, 4.98], "O89": [3.51, 6.84, 1.9], "O90": [2.57, 6.8, 6.28], "O91": [0.65, 10.94, 4.84], "O92": [10.21, 9.42, -0.15], "O93": [1.0, 6.91, 0.3], "O94": [5.38, 7.29, 10.3], "O95": [8.98, 0.03, 8.69], "O96": [7.32, 2.83, 6.29], "O97": [11.37, 7.46, 5.24], "O98": [12.01, 2.19, 11.05], "O99": [2.2, 7.41, 8.86], "O100": [10.13, 9.39, 6.61], "O101": [0.15, 2.76, 2.81], "O102": [7.8, 8.15, 9.74], "O103": [3.03, 0.9, 10.38], "O104": [7.86, 6.76, 3.06], "O105": [1.33, 9.34, 7.2], "O106": [0.72, -0.22, 9.83], "O107": [6.39, 5.84, 5.77], "Co108": [0.54, 1.5, 5.99]}}, "gap_in_hse06_ev": 5.61, "gap_in_r2scan_ev": 4.49, "levels": [{"charges": "+1/0", "above_valence_edge_in_hse06_ev": 2.34, "below_conduction_edge_in_hse06_ev": 3.27, "above_valence_edge_in_r2scan_ev": 0.88, "notes_on_hse06": ["Here a carrier lies mainly on the film's atoms beyond the defect's first neighbours at charge +1, in a trap that the film has anyway or that the defect made."]}, {"charges": "0/−1", "above_valence_edge_in_hse06_ev": 0.73, "below_conduction_edge_in_hse06_ev": 4.88, "above_valence_edge_in_r2scan_ev": 0.6, "notes_on_hse06": ["Here the spin changes on the atoms beside the Co, and hardly on the Co itself."]}, {"charges": "−1/−2", "above_valence_edge_in_hse06_ev": 2.33, "below_conduction_edge_in_hse06_ev": 3.28, "above_valence_edge_in_r2scan_ev": 1.92}, {"charges": "−2/−3", "above_valence_edge_in_hse06_ev": 4.79, "below_conduction_edge_in_hse06_ev": 0.82, "above_valence_edge_in_r2scan_ev": 3.73}, {"charges": "+1/−1", "above_valence_edge_in_hse06_ev": 1.54, "below_conduction_edge_in_hse06_ev": 4.07, "above_valence_edge_in_r2scan_ev": 0.74, "notes_on_hse06": ["Here a carrier lies mainly on the film's atoms beyond the defect's first neighbours at charge +1, in a trap that the film has anyway or that the defect made."]}], "vertical_levels": [{"from_charge": "0", "to_charge": "−1", "above_valence_edge_in_hse06_ev": 1.73, "below_conduction_edge_in_hse06_ev": 3.88}, {"from_charge": "−1", "to_charge": "−2", "above_valence_edge_in_hse06_ev": 3.76, "below_conduction_edge_in_hse06_ev": 1.85}, {"from_charge": "−2", "to_charge": "−1", "above_valence_edge_in_hse06_ev": 0.88, "below_conduction_edge_in_hse06_ev": 4.73}, {"from_charge": "−2", "to_charge": "−3", "above_valence_edge_in_hse06_ev": 6.05, "below_conduction_edge_in_hse06_ev": -0.44, "notes_on_hse06": ["Here it lies within the conduction band."]}, {"from_charge": "−3", "to_charge": "−2", "above_valence_edge_in_hse06_ev": 3.67, "below_conduction_edge_in_hse06_ev": 1.94}], "u_by_charge_in_hse06_ev": {"−2": 2.46}, "states_in_hse06": [{"charge": "+1", "unpaired_electrons": 4, "carriers": "some trapped elsewhere in the film", "lowest_of_the_charges_tried_at_fermi_levels": "below 1.54 eV", "formation_energy_in_r2scan_ev": 7.81, "correction_included_in_hse06_ev": -0.03, "bonds_of_the_added_Co": "O at 1.73, O at 1.92, O at 2.00, O at 2.00, O at 2.32 Å", "new_bonds_between_anions": ["O82–O98 at 1.47 Å"], "atoms_with_most_spin": [{"atom": "Co108", "spin": 3.15}, {"atom": "O91", "spin": 0.39, "from_the_added_atom_angstrom": 1.7, "bonds": "Co at 1.73, Hf at 1.99 Å"}, {"atom": "O54", "spin": 0.14, "from_the_added_atom_angstrom": 1.9, "bonds": "Co at 1.92, Hf at 2.18, Hf at 2.18, Hf at 2.39 Å"}, {"atom": "O80", "spin": 0.11, "from_the_added_atom_angstrom": 2.0, "bonds": "Co at 2.00, Hf at 2.00, Hf at 2.04 Å"}], "trapped_pairs": [{"what": "two holes, in a new bond", "mainly_on": [{"atom": "O82", "from_the_added_atom_angstrom": 4.3, "bonds": "O at 1.47, Hf at 2.16, Hf at 2.22, Hf at 2.75 Å"}, {"atom": "O98", "from_the_added_atom_angstrom": 5.1, "bonds": "O at 1.47, Hf at 2.14, Hf at 2.21, Hf at 2.66 Å"}]}], "other_minima": [{"uncorrected_energy_over_this_in_hse06_ev": 1.54, "unpaired_electrons": 4}, {"uncorrected_energy_over_this_in_hse06_ev": 1.58, "unpaired_electrons": 2}, {"uncorrected_energy_over_this_in_hse06_ev": 1.68, "unpaired_electrons": 4}, {"uncorrected_energy_over_this_in_hse06_ev": 1.68, "unpaired_electrons": 2}, {"uncorrected_energy_over_this_in_hse06_ev": 1.77, "unpaired_electrons": 2}, {"uncorrected_energy_over_this_in_hse06_ev": 2.13, "unpaired_electrons": 4, "carriers": "on or beside the defect"}], "unpaired_electrons_tried_in_either_method": [0, 2, 4], "starts": {"HSE06": 7, "r²SCAN": 21}, "largest_force_ev_per_angstrom": 0.038, "relaxed_positions_of_atoms_that_moved_over_0.15_angstrom": {"Hf6": [1.15, 1.78, 9.02], "Hf9": [4.3, 1.43, 3.42], "Hf13": [7.62, 1.95, 4.47], "Hf14": [5.74, 3.33, 8.85], "Hf16": [10.23, 3.68, 4.06], "Hf23": [1.19, 5.37, 5.76], "Hf27": [10.09, 2.07, 1.2], "Hf28": [1.86, 0.09, 0.94], "Hf29": [3.73, 2.41, 6.45], "Hf30": [4.47, 0.0, 9.36], "O42": [3.72, 9.24, 9.35], "O44": [1.6, 3.68, 8.91], "O45": [4.71, 7.09, 7.58], "O46": [5.22, 1.29, 5.39], "O51": [7.6, 2.54, 9.05], "O53": [3.0, 4.37, 5.29], "O55": [6.72, 8.55, 6.7], "O57": [6.61, 10.66, 8.49], "O65": [4.33, 10.27, 7.27], "O70": [13.85, 1.69, 2.05], "O75": [0.67, 5.41, 3.78], "O80": [2.04, 1.63, 7.19], "O81": [4.66, 4.1, 7.23], "O82": [10.57, 2.46, 9.88], "O85": [4.71, 1.71, 8.16], "O87": [9.55, 2.25, 5.38], "O88": [2.84, 1.88, 4.7], "O91": [0.6, 11.02, 4.96], "O98": [11.69, 2.54, 10.83], "O103": [2.83, 0.98, 10.12], "O107": [6.48, 5.96, 5.89]}}, {"charge": "0", "unpaired_electrons": 5, "carriers": "on or beside the defect", "formation_energy_in_r2scan_ev": 8.69, "bonds_of_the_added_Co": "O at 1.73, O at 1.85, O at 1.91, O at 1.94, O at 2.17 Å", "atoms_with_most_spin": [{"atom": "Co108", "spin": 3.27}, {"atom": "O91", "spin": 0.86, "from_the_added_atom_angstrom": 1.7, "bonds": "Co at 1.73, Hf at 2.14 Å"}, {"atom": "O54", "spin": 0.26, "from_the_added_atom_angstrom": 1.9, "bonds": "Co at 1.85, Hf at 2.15, Hf at 2.19, Hf at 2.45 Å"}, {"atom": "O80", "spin": 0.22, "from_the_added_atom_angstrom": 1.9, "bonds": "Co at 1.91, Hf at 2.00, Hf at 2.21 Å"}], "other_minima": [{"uncorrected_energy_over_this_in_hse06_ev": -0.47, "unpaired_electrons": 3, "carriers": "some trapped elsewhere in the film"}, {"uncorrected_energy_over_this_in_hse06_ev": 0.01, "unpaired_electrons": 3}, {"uncorrected_energy_over_this_in_hse06_ev": 0.41, "unpaired_electrons": 1}, {"uncorrected_energy_over_this_in_hse06_ev": 2.28, "unpaired_electrons": 5, "carriers": "some trapped elsewhere in the film"}], "unpaired_electrons_tried_in_either_method": [1, 3, 5], "starts": {"HSE06": 5, "r²SCAN": 31}, "largest_force_ev_per_angstrom": 0.041, "relaxed_positions_of_atoms_that_moved_over_0.15_angstrom": {"O63": [10.47, 7.76, 1.92], "O80": [1.88, 1.67, 7.37], "O84": [4.89, 3.58, 10.54], "O86": [10.58, 9.51, 3.89], "O88": [3.03, 2.17, 4.89], "O91": [0.9, 11.22, 5.09], "Co108": [0.41, 1.61, 6.15]}}, {"charge": "−1", "unpaired_electrons": 4, "carriers": "on or beside the defect", "lowest_of_the_charges_tried_at_fermi_levels": "above 1.54 eV and below 2.33 eV", "formation_energy_in_r2scan_ev": 9.29, "correction_included_in_hse06_ev": 0.28, "bonds_of_the_added_Co": "O at 1.73, O at 1.92, O at 2.00, O at 2.07, O at 2.15 Å", "atoms_with_most_spin": [{"atom": "Co108", "spin": 3.13}, {"atom": "O91", "spin": 0.4, "from_the_added_atom_angstrom": 1.7, "bonds": "Co at 1.73, Hf at 1.99 Å"}, {"atom": "O54", "spin": 0.14, "from_the_added_atom_angstrom": 1.9, "bonds": "Co at 1.92, Hf at 2.13, Hf at 2.16, Hf at 2.34 Å"}, {"atom": "O80", "spin": 0.12, "from_the_added_atom_angstrom": 2.0, "bonds": "Hf at 1.97, Co at 2.00, Hf at 2.17 Å"}], "other_minima": [{"uncorrected_energy_over_this_in_hse06_ev": 0.11, "unpaired_electrons": 4}], "unpaired_electrons_tried_in_either_method": [0, 2, 4], "starts": {"HSE06": 2, "r²SCAN": 15}, "largest_force_ev_per_angstrom": 0.014, "relaxed_positions_of_atoms_that_moved_over_0.15_angstrom": {"O80": [1.86, 1.66, 7.37], "O88": [3.04, 2.17, 4.89], "O91": [0.7, 11.09, 4.99], "Co108": [0.35, 1.49, 6.07]}}, {"charge": "−2", "unpaired_electrons": 3, "carriers": "on or beside the defect", "lowest_of_the_charges_tried_at_fermi_levels": "above 2.33 eV and below 4.79 eV", "formation_energy_in_r2scan_ev": 11.21, "correction_included_in_hse06_ev": 0.67, "bonds_of_the_added_Co": "O at 1.96, O at 1.96, O at 2.02, O at 2.15 Å", "atoms_with_most_spin": [{"atom": "Co108", "spin": 2.73}], "unpaired_electrons_tried_in_either_method": [1, 3], "starts": {"HSE06": 1, "r²SCAN": 17}, "largest_force_ev_per_angstrom": 0.044, "relaxed_positions_of_atoms_that_moved_over_0.15_angstrom": {"Hf13": [7.53, 2.0, 4.61], "Hf15": [9.15, 9.94, 5.04], "Hf16": [10.24, 3.66, 4.07], "Hf18": [8.73, 4.34, 9.65], "Hf24": [7.83, 4.47, 2.28], "O36": [9.62, 5.07, 2.73], "O46": [5.42, 1.2, 5.39], "O56": [8.67, 3.48, 0.75], "O58": [4.17, 3.28, 2.7], "O66": [7.38, 4.03, 4.27], "O71": [8.87, 2.56, 2.98], "O73": [9.23, 3.95, 7.71], "O84": [4.89, 3.61, 10.5], "O87": [9.36, 2.53, 5.53], "O88": [3.03, 2.09, 4.89], "O91": [-0.02, 10.83, 5.11], "O96": [7.1, 2.92, 6.58], "O103": [3.17, 0.88, 10.51], "Co108": [0.48, 1.39, 6.12]}}, {"charge": "−3", "unpaired_electrons": 2, "carriers": "on or beside the defect", "lowest_of_the_charges_tried_at_fermi_levels": "above 4.79 eV", "formation_energy_in_r2scan_ev": 14.94, "correction_included_in_hse06_ev": 1.2, "bonds_of_the_added_Co": "O at 1.99, O at 2.11, O at 2.17, O at 2.26 Å", "atoms_with_most_spin": [{"atom": "Co108", "spin": 1.98}], "other_minima": [{"uncorrected_energy_over_this_in_hse06_ev": 0.63, "unpaired_electrons": 4, "carriers": "some trapped elsewhere in the film"}], "unpaired_electrons_tried_in_either_method": [0, 2, 4], "starts": {"HSE06": 2, "r²SCAN": 13}, "largest_force_ev_per_angstrom": 0.016, "relaxed_positions_of_atoms_that_moved_over_0.15_angstrom": {"Hf10": [8.03, 4.69, 6.34], "Hf13": [7.37, 2.08, 4.72], "Hf14": [5.7, 3.43, 8.7], "Hf15": [9.22, 10.01, 5.05], "Hf16": [10.25, 3.59, 4.19], "Hf18": [8.69, 4.32, 9.75], "Hf24": [7.8, 4.43, 2.4], "Hf26": [6.69, 7.65, 4.64], "Hf35": [8.8, 1.92, 7.74], "O36": [9.6, 5.0, 2.85], "O37": [3.0, 9.31, 5.08], "O44": [1.33, 3.77, 9.17], "O46": [5.4, 1.23, 5.39], "O48": [8.08, 9.01, 1.37], "O51": [7.44, 2.58, 9.22], "O53": [2.94, 4.84, 4.72], "O56": [8.7, 3.45, 0.86], "O58": [4.14, 3.24, 2.65], "O63": [10.47, 7.53, 1.77], "O65": [4.3, 10.54, 7.1], "O66": [7.14, 4.06, 4.32], "O71": [8.78, 2.54, 3.16], "O72": [8.76, 7.91, 5.14], "O73": [9.21, 3.97, 7.82], "O78": [8.67, 10.76, 3.23], "O80": [1.99, 1.64, 7.59], "O84": [4.85, 3.61, 10.44], "O86": [10.46, 9.01, 3.68], "O87": [9.14, 2.75, 5.67], "O88": [3.04, 2.12, 4.88], "O91": [-0.2, 10.77, 5.14], "O96": [6.97, 2.99, 6.74], "O100": [9.97, 9.32, 6.79], "O103": [3.21, 0.87, 10.59], "O107": [6.42, 5.97, 5.96], "Co108": [0.55, 1.33, 6.01]}}]}